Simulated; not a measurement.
{"material": "amorphous SiO₂/largely crystalline HfO₂ with an oxide layer of 75% Ba and 25% Eu", "family": "dipole layers between amorphous silica and largely crystalline hafnia", "design": {"dopant": "Eu", "codopant": "Ba", "share": 75}, "added_cations_1e14_per_cm2": {"Ba": 5.44, "Eu": 1.81}, "method": "Learned potentials made this structure. NEP89 quenched the two films, and PET-MAD relaxed them, and then, with every mass set to 25 u, melted the middle of the stack at 5000 K, held it at 3200 K for 4.5 ps, cooled it to 1400 K in 9 ps and then to 100 K, and relaxed it. r²SCAN in VASP at 420 eV (PAW, Γ point, dipole correction) then relaxed it for up to 12 steps, towards 0.12 eV/Å. Atoms tagged 0 stayed where the potentials put them, and those tagged 2 moved as one body. A threshold shift is the vacuum step of a blank, which is the same stack with a layer of HfO₂, less this stack's. The learned potential is poor for open 4f shells, so it melted Y in place of Eu, and only the DFT relaxation tells the two apart. There Eu is trivalent, with its 4f electrons held in the core, so their levels are left out of the gap. Our DFT code has no PAW file of Eu, Gd or Yb with 4f in the core, so VASP calculated these cells. The undoped ones are our DFT code's.", "check_against_measurements": "This method missed its check: for six elements, differences between mean shifts were 0.32 V off, where 0.25 was allowed and predicting no change gives 0.44. That supports a large change's direction, and not its size. The other quantities are unchecked. No measured shift was compared for Ba. No measured shift was compared for Eu.", "limits": "There is no silicon channel, gate metal or fixed charge, and the layer was put at the interface by hand. The potentials have no explicit long-range electrostatics. PET-MAD's energies favour large dipoles more than r²SCAN's do, so it probably exaggerates differences between layers. The slab's free faces can set its gap. The melt's height is fixed by an assumed volume for each oxide, which the added thickness mostly repeats.", "note": "This is one small glass. Its step scatters from glass to glass by 0.6 to 1.2 V, depending on the layer, so only the mean of many is a prediction. A state's shares are of its weight inside VASP's PAW spheres, and another division would give other shares.", "zero_of_the_shifts": "The blank only adds HfO₂ to HfO₂, which should shift nothing, yet its vacuum step lies 0.26 ± 0.05 V from that of the stack with no layer, for an unknown cause. So the zero of these shifts is unsure by about that much, and those from the blank were mostly more negative than the measured ones.", "threshold_shift_of_all_cells_V": {"mean": -1.198, "standard_error": 0.086, "cells": 127, "mean_from_the_stack_with_no_layer": -0.934}, "r2SCAN": {"vacuum_step_hafnia_less_silica_eV": 0.991, "slab_gap_eV": 3.355, "highest_filled_state_shares": {"O": 0.9, "Si": 0.0, "Hf": 0.06, "Ba": 0.01, "Eu": 0.02}, "lowest_empty_state_shares": {"O": 0.57, "Si": 0.42, "Hf": 0.0, "Ba": 0.01, "Eu": 0.0}, "threshold_shift_V": -2.492, "largest_force_left_eV_per_angstrom": 0.081, "dopants": {"Ba": {"effective_coordination_number": 5.0, "oxygen_bond_angstrom": 2.66, "share_of_its_oxygens_on_Si": 0.5, "share_of_its_oxygens_on_Hf": 0.54}, "Eu": {"effective_coordination_number": 5.74, "oxygen_bond_angstrom": 2.33, "share_of_its_oxygens_on_Si": 0.27, "share_of_its_oxygens_on_Hf": 0.73}}, "Si_O_Si_bridges": 44, "oxygens_on_one_Si": 8, "O_O_bonds": 0}, "structure_from_the_learned_potentials": {"cell_angstrom": [10.5, 10.5, 30.0], "elements": "O Si O O O O Si O O O Si O O O Si O O Si O Si O Si O O O Si O Si Si O Si Si O O O O Si O O O O O Si O O O O O Si Si Si Si O O O O O O O O Si O O Si Si Si O O Si O Si O O Hf O Hf Hf Hf Hf O Hf O Hf Hf O O Hf O Hf O Hf O Hf O O Hf O O O Hf O Hf O O O O O O O O O O Hf O O O O O O O O O O O Hf Hf Hf O Hf O O Hf O O O O Hf O Hf O Hf O O O Ba O Ba O Ba O Ba O Ba O O O O Eu O Ba Eu", "tags": "01010000100110100100010101110100001000111101111011010101101111101001001111221122122112121211222211111221222112212122211112221221111212111222212111111111111111111", "positions_angstrom": [[2.121, 7.28, 5.398], [5.757, 9.267, 9.884], [10.264, 1.556, 8.133], [6.644, 9.803, 13.408], [2.691, 8.242, 7.887], [8.355, 8.876, 6.953], [4.831, 10.38, 6.282], [0.05, 10.174, 6.172], [6.011, 1.696, 12.295], [6.27, 8.581, 8.52], [0.687, 0.964, 6.909], [2.062, 9.569, 11.381], [1.522, 2.619, 10.023], [10.127, 7.461, 5.769], [2.839, 8.183, 10.944], [0.096, 8.623, 8.185], [5.405, 4.219, 6.548], [5.682, 4.915, 10.264], [1.073, 3.748, 7.738], [0.381, 2.865, 8.892], [3.674, 9.359, 5.703], [9.06, 3.017, 11.122], [3.021, 3.514, 5.875], [9.246, 9.838, 13.063], [0.8, 4.905, 5.414], [4.038, 6.663, 15.649], [5.586, 7.18, 12.616], [5.52, 0.487, 13.318], [0.868, 6.426, 5.982], [1.329, 4.095, 12.425], [1.425, 3.586, 6.162], [3.498, 0.993, 8.504], [4.831, 1.484, 5.808], [4.603, 10.494, 7.874], [6.027, 0.39, 10.007], [6.742, 6.724, 6.791], [9.913, 8.779, 6.723], [4.023, 2.496, 8.106], [3.431, 0.817, 10.083], [4.118, 5.796, 14.176], [8.052, 1.794, 10.623], [8.54, 4.065, 12.142], [6.857, 8.356, 7.035], [4.53, 5.125, 11.426], [3.033, 7.169, 12.163], [9.657, 3.582, 9.678], [6.913, 5.912, 10.737], [1.055, 6.288, 7.6], [4.283, 6.232, 12.632], [6.9, 7.216, 11.708], [1.317, 7.613, 8.49], [8.031, 8.944, 13.618], [0.813, 2.128, 5.76], [8.223, 8.579, 15.156], [2.126, 0.716, 7.652], [4.268, 10.329, 12.456], [2.264, 1.573, 12.313], [6.137, 9.443, 6.038], [5.982, 3.296, 10.176], [1.638, 7.478, 10.05], [3.043, 0.376, 11.594], [10.266, 2.04, 11.75], [5.069, 1.123, 14.674], [5.452, 5.758, 7.161], [6.432, 1.816, 10.758], [3.242, 7.932, 6.37], [4.287, 6.706, 6.554], [4.266, 8.629, 10.242], [4.372, 2.923, 6.563], [5.309, 5.519, 8.768], [1.286, 2.727, 11.676], [8.134, 7.489, 12.728], [6.119, 1.805, 18.944], [7.691, 5.925, 19.054], [2.584, 3.437, 22.581], [4.334, 4.851, 23.067], [4.305, 5.885, 18.946], [9.426, 3.401, 20.466], [4.334, 10.098, 23.08], [6.088, 5.963, 22.786], [6.028, 8.42, 20.474], [9.583, 3.433, 22.585], [0.834, 4.848, 23.067], [2.574, 8.372, 20.409], [0.755, 7.409, 20.146], [2.584, 0.711, 22.784], [9.692, 8.587, 20.538], [4.333, 8.724, 24.552], [0.869, 0.416, 18.638], [7.83, 3.475, 24.54], [4.304, 0.699, 19.322], [2.831, 4.472, 18.743], [9.585, 2.182, 24.169], [2.583, 8.685, 22.597], [4.33, 3.479, 24.538], [0.835, 10.096, 23.08], [6.042, 9.747, 18.958], [7.963, 7.369, 20.446], [7.762, 0.228, 17.211], [10.031, 3.289, 17.222], [7.8, 9.868, 20.939], [7.836, 4.849, 23.07], [0.834, 6.283, 24.598], [6.024, 7.152, 18.735], [4.334, 1.04, 24.597], [6.081, 3.438, 22.583], [6.082, 8.686, 22.597], [0.831, 1.776, 17.04], [7.833, 4.676, 20.914], [0.835, 1.038, 24.599], [0.837, 3.477, 24.537], [2.23, 1.76, 19.444], [2.584, 7.43, 24.176], [4.372, 4.684, 20.871], [7.84, 6.282, 24.6], [9.584, 0.706, 22.789], [6.086, 0.711, 22.786], [8.442, 6.99, 17.585], [1.072, 9.652, 17.032], [6.116, 4.568, 18.845], [9.573, 9.787, 18.955], [9.585, 5.961, 22.782], [9.582, 8.682, 22.595], [4.334, 6.284, 24.596], [6.086, 3.26, 20.438], [7.833, 10.096, 23.082], [6.084, 2.186, 24.167], [9.279, 4.538, 18.728], [2.666, 3.43, 20.425], [7.827, 2.13, 20.702], [4.368, 2.188, 20.702], [2.585, 2.187, 24.166], [4.382, 9.826, 20.957], [2.583, 5.963, 22.782], [0.829, 9.896, 20.948], [0.792, 4.172, 20.904], [7.834, 0.58, 19.239], [7.834, 1.037, 24.602], [9.586, 7.429, 24.176], [0.834, 8.724, 24.552], [6.086, 7.432, 24.178], [4.316, 7.273, 20.65], [7.829, 8.723, 24.553], [9.733, 1.907, 19.054], [9.672, 10.058, 10.728], [6.893, 8.624, 10.87], [10.01, 5.128, 13.846], [8.775, 2.864, 15.865], [2.921, 3.2, 16.358], [3.027, 7.419, 18.507], [6.351, 2.299, 16.426], [5.054, 7.942, 15.948], [9.803, 0.276, 15.465], [0.644, 4.539, 16.222], [4.324, 5.519, 16.771], [2.578, 7.366, 15.692], [2.673, 9.835, 19.043], [3.197, 9.187, 16.934], [4.016, 0.786, 17.342], [0.643, 6.817, 17.49], [6.981, 8.548, 16.999]]}, "structure_after_r2SCAN": {"cell_angstrom": [10.5, 10.5, 30.0], "elements": "O Si O O O O Si O O O Si O O O Si O O Si O Si O Si O O O Si O Si Si O Si Si O O O O Si O O O O O Si O O O O O Si Si Si Si O O O O O O O O Si O O Si Si Si O O Si O Si O O Hf O Hf Hf Hf Hf O Hf O Hf Hf O O Hf O Hf O Hf O Hf O O Hf O O O Hf O Hf O O O O O O O O O O Hf O O O O O O O O O O O Hf Hf Hf O Hf O O Hf O O O O Hf O Hf O Hf O O O Ba O Ba O Ba O Ba O Ba O O O O Eu O Ba Eu", "tags": "01010000100110100100010101110100001000111101111011010101101111101001001111221122122112121211222211111221222112212122211112221221111212111222212111111111111111111", "positions_angstrom": [[2.121, 7.28, 5.398], [5.755, 9.207, 9.913], [10.264, 1.556, 8.133], [6.724, 9.719, 13.312], [2.691, 8.242, 7.887], [8.355, 8.876, 6.953], [4.831, 10.38, 6.282], [0.05, 10.174, 6.172], [6.07, 1.634, 12.294], [6.27, 8.581, 8.52], [0.687, 0.964, 6.909], [2.091, 9.511, 11.406], [1.532, 2.637, 10.016], [10.127, 7.461, 5.769], [2.851, 8.121, 10.966], [0.096, 8.623, 8.185], [5.405, 4.219, 6.548], [5.682, 4.848, 10.249], [1.073, 3.748, 7.738], [0.381, 2.865, 8.892], [3.674, 9.359, 5.703], [9.042, 2.953, 11.086], [3.021, 3.514, 5.875], [9.333, 9.703, 13.022], [0.8, 4.905, 5.414], [4.132, 6.481, 15.644], [5.594, 7.094, 12.574], [5.592, 0.396, 13.298], [0.868, 6.426, 5.982], [1.259, 4.029, 12.46], [1.425, 3.586, 6.162], [3.498, 0.993, 8.504], [4.831, 1.484, 5.808], [4.603, 10.494, 7.874], [6.004, 0.327, 10.024], [6.742, 6.724, 6.791], [9.913, 8.779, 6.723], [4.023, 2.496, 8.106], [3.403, 0.774, 10.069], [4.199, 5.645, 14.148], [8.055, 1.73, 10.535], [8.457, 3.934, 12.131], [6.857, 8.356, 7.035], [4.524, 5.05, 11.393], [3.052, 7.09, 12.166], [9.648, 3.577, 9.665], [6.931, 5.818, 10.712], [1.055, 6.288, 7.6], [4.298, 6.134, 12.626], [6.919, 7.121, 11.685], [1.317, 7.613, 8.49], [8.095, 8.836, 13.572], [0.813, 2.128, 5.76], [8.28, 8.457, 15.099], [2.126, 0.716, 7.652], [4.314, 10.292, 12.42], [2.264, 1.528, 12.297], [6.137, 9.443, 6.038], [5.97, 3.229, 10.143], [1.649, 7.447, 10.041], [3.059, 0.33, 11.598], [10.262, 1.968, 11.667], [5.145, 0.971, 14.677], [5.452, 5.758, 7.161], [6.444, 1.76, 10.747], [3.242, 7.932, 6.37], [4.287, 6.706, 6.554], [4.267, 8.559, 10.235], [4.372, 2.923, 6.563], [5.309, 5.519, 8.768], [1.274, 2.684, 11.676], [8.158, 7.386, 12.683], [6.22, 1.671, 18.947], [7.794, 5.768, 19.032], [2.688, 3.319, 22.534], [4.438, 4.733, 23.02], [4.428, 5.751, 18.963], [9.527, 3.268, 20.45], [4.438, 9.981, 23.033], [6.192, 5.845, 22.74], [6.143, 8.293, 20.456], [9.687, 3.316, 22.538], [0.938, 4.731, 23.02], [2.71, 8.254, 20.392], [0.882, 7.328, 20.145], [2.688, 0.593, 22.737], [9.793, 8.474, 20.512], [4.437, 8.607, 24.505], [0.963, 0.252, 18.673], [7.934, 3.358, 24.493], [4.405, 0.587, 19.32], [2.922, 4.386, 18.745], [9.689, 2.065, 24.122], [2.687, 8.567, 22.55], [4.434, 3.361, 24.491], [0.939, 9.979, 23.033], [6.16, 9.613, 18.938], [8.105, 7.255, 20.369], [7.876, 0.171, 17.194], [10.093, 3.087, 17.223], [7.905, 9.742, 20.91], [7.94, 4.731, 23.023], [0.937, 6.165, 24.551], [6.138, 6.998, 18.749], [4.438, 0.922, 24.55], [6.185, 3.321, 22.536], [6.185, 8.569, 22.55], [0.887, 1.586, 17.03], [7.936, 4.552, 20.875], [0.938, 0.921, 24.552], [0.941, 3.36, 24.491], [2.331, 1.664, 19.384], [2.688, 7.312, 24.129], [4.478, 4.56, 20.832], [7.943, 6.165, 24.554], [9.688, 0.588, 22.742], [6.19, 0.594, 22.74], [8.541, 6.766, 17.516], [1.157, 9.48, 17.07], [6.217, 4.424, 18.822], [9.639, 9.651, 18.916], [9.689, 5.843, 22.736], [9.686, 8.565, 22.549], [4.438, 6.166, 24.549], [6.188, 3.13, 20.419], [7.936, 9.979, 23.035], [6.188, 2.069, 24.121], [9.349, 4.355, 18.692], [2.764, 3.306, 20.405], [7.929, 2.007, 20.669], [4.461, 2.074, 20.673], [2.689, 2.07, 24.119], [4.496, 9.699, 20.918], [2.687, 5.846, 22.735], [0.907, 9.824, 20.882], [0.892, 4.039, 20.856], [7.934, 0.462, 19.234], [7.938, 0.92, 24.555], [9.69, 7.312, 24.129], [0.938, 8.607, 24.505], [6.19, 7.314, 24.131], [4.432, 7.15, 20.64], [7.933, 8.605, 24.507], [9.86, 1.763, 19.068], [9.66, 9.994, 10.719], [6.91, 8.528, 10.843], [9.86, 4.837, 14.045], [8.892, 2.784, 15.773], [2.995, 3.027, 16.465], [3.162, 7.3, 18.507], [6.433, 2.187, 16.441], [5.162, 7.754, 15.881], [9.904, 0.069, 15.499], [0.726, 4.332, 16.278], [4.446, 5.35, 16.766], [2.665, 7.164, 15.684], [2.789, 9.73, 19.041], [3.317, 9.061, 16.904], [4.146, 0.702, 17.343], [0.803, 6.588, 17.554], [7.076, 8.393, 17.005]]}, "run_times": ["melt and quench of 2 cells with the learned potential PET-MAD, 64 runs (161 atoms): 1,944 to 5,264 s each on 4 vCPUs (AMD EPYC, Intel Xeon).", "r²SCAN relaxation in VASP, 128 runs (161 atoms): 1,142 to 6,429 s each on 16 vCPUs (AMD EPYC, Intel Xeon).", "HSE06 single point in VASP, 4 runs (161 atoms): 1,401 to 2,580 s each on 16 vCPUs (AMD EPYC)."]}